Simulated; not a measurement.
{"formula": "Ta5VW2", "space_group": "I4/mmm", "property": "magnetic ground state among collinear orders", "method": {"name": "r²SCAN", "program": "dft", "known_error": "On metals of V to Ni other than oxides and halides in our tests, it told rightly whether a magnet has a net moment or is an antiferromagnet in 82 of 96, made strong magnets' net moments 14% too large on average, and gave moments to 13 of 22 that have no magnetic order. Its competing phases and elements may have used any of our builds. Put on one zero, their energies agreed within 0.13 meV per atom in nine of ten, but about one magnetic run in fifty ended in another state."}, "notes": ["The moments are spins alone, and a site's is that within a sphere whose radius is about 0.4 of its atom's shortest bond.", "A label such as Ta2 counts that element's sites, in the structure's order.", "The values with spin–orbit coupling rest on a further run, with no atom moved and the spins started along c. All the others leave it out.", "Plain r²SCAN's moments in the antiferromagnetic metals that we tested were about right where the measured ones are large, but 1 to 2 μB too high where those are about 2 μB or less. Plain r²SCAN also gives moments, small or large, to many metals that have no magnetic order."], "caution": "Some of these results are doubtful; see the notes after them.", "structure": {"cell": {"a": 4.578, "c": 12.977}, "sites": [["Ta", "2a", 0, 0, 0], ["Ta", "8g", 0, 0.5, 0.1274], ["V", "2b", 0, 0, 0.5], ["W", "4e", 0, 0, 0.2498]], "relaxed_in": "r²SCAN", "starting_structure": "a calculated one from the Alexandria database"}, "values": {"magnetic_order": "antiferromagnetic", "kind_of_order_is_decided_in_this_method": true, "net_moment_μB_per_formula_unit": 0.0, "site_moments_μB": {"Ta2": [0.03, -0.03], "V": [1.41, -1.41]}, "with_spin_orbit": {"sizes_of_spin_moments_μB": {"V": 1.44}}, "without_it_on_the_same_k_points": {"sizes_of_spin_moments_μB": {"V": 1.42}}, "list_of_orders": [{"order": "the ground state's order (spins opposed in half of the V–V pairs at 4.58 Å and half at 7.25 Å)", "energy_meV_per_magnetic_atom": -12.8}, {"order": "parallel spins", "energy_meV_per_magnetic_atom": 0}, {"order": "spins opposed in none of the V–V pairs at 4.58 Å and all at 7.25 Å", "energy_meV_per_magnetic_atom": 22}, {"order": "spins opposed in all of the V–V pairs at 4.58 Å and half at 7.25 Å", "energy_meV_per_magnetic_atom": 25}]}, "ground_state": {"method": "r²SCAN", "program": "dft", "energy_above_hull_meV_per_atom": 62}, "notes_on_the_results": {"notes": ["By their coarse meshes of k-points, the list's energies can be several meV off.", "Spins are opposed in half of the V–V pairs at 4.58 Å and in all at 6.47 Å. The spins form alternating (101) layers, 4.3 Å apart.", "This is the lowest state found from five collinear starts. The list's distances and energies, per V, are from rougher runs with fewer k-points, on the structure relaxed from parallel spins. With the two compared states relaxed and with the full k-points, this state lies 15.4 meV per V below parallel spins. The list leaves out the state without moments, which lies at +70.", "In its magnetic order, a distortion strains the crystal by up to 0.4%, which is averaged out in the structure that is given."]}}